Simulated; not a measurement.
{"formula": "CsNiHfS3", "space_group": "Cmcm", "property": "band gap", "method": {"name": "HSE06, without phonons or spin–orbit coupling", "program": "dft", "known_error": "In our tests on 44 magnetic insulators of 3d metals, HSE06 missed the measured gap, mostly an edge of absorption, by 0.7 eV on average, and was usually too wide."}, "notes": ["HSE06 can open a false gap in a magnetic chalcogenide, pnictide or intermetallic compound of V, Cr, Fe, Co or Ni that is really a metal, or make a real gap far too wide: in one of our tests three times the measured one.", "The remaining notes are on the crystal's structure and ground state.", "Without a U, r²SCAN can turn an insulating sulfide or selenide with moments into a metal, as r²SCAN did GaV₄S₈ in our tests, though most such metals had no gap in HSE06 either.", "r²SCAN can give a metal moments that are too large, or that the real one lacks, and can choose the wrong order."], "caution": "The crystal's structure or ground state is in some doubt; see the notes after the results.", "structure": {"cell": {"a": 3.704, "b": 15.505, "c": 9.8}, "sites": [["Cs", "4c", 0, 0.2596, 0.25], ["Ni", "4c", 0, 0.5348, 0.25], ["Hf", "4a", 0, 0, 0], ["S", "4c", 0, 0.9494, 0.25], ["S", "8f", 0, 0.3901, 0.5522]], "relaxed_in": "r²SCAN", "starting_structure": "a calculated one from the Open Quantum Materials Database"}, "values": {"band_gap_eV": 1.14, "gap_type": "direct", "valence_top_at": "Γ", "conduction_bottom_at": "Γ", "least_direct_gap_eV": 1.14}, "ground_state": {"method": "r²SCAN", "program": "dft", "energy_above_hull_meV_per_atom": 12, "band_gap_eV": 0.0, "band_gap_with_spin_orbit_eV": 0.0, "magnetic_order": "ferromagnetic", "kind_of_order_is_decided_in_this_method": false}, "notes_on_the_results": {"notes": ["Both edges belong to the minority spin.", "The structure was relaxed as a metal's, since r²SCAN leaves it no gap.", "The remaining notes are on the crystal's structure and ground state.", "The crystal lies 12 meV per atom above another structure of this formula, one from Alexandria in space group P-1.", "The magnetic order is undecided, since an order that lay near or below parallel spins in rougher runs has no final run on this structure.", "A distortion to a lower symmetry shifts atoms by up to 0.09 Å, which is averaged out in the structure that is given."]}, "run_times": {"this_property": ["HSE06 single point with band energies (12 atoms, 72 k-points, bands at 10 k-points, spin-polarised): 5.3 min on 16 vCPUs (Intel Xeon)."]}}